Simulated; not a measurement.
{"formula": "MgZnSe2", "space_group": "R3m", "property": "band gap under pressure", "method": {"name": "r²SCAN+rVV10, from cells of slightly less and more volume with the shape and atoms relaxed, at 0 K", "program": "dft", "known_error": "In our tests of r²SCAN on nine mostly stiff crystals without moments, the gap's dE/d ln V was on average 1.0 eV from the measured one and its dE/dP 7 meV per GPa, though a soft crystal's error per GPa can be many times that."}, "notes": ["The remaining notes are on the crystal's structure and ground state.", "The gap in r²SCAN+rVV10 is typically 20 to 30% too narrow, by our tests."], "caution": "The crystal's structure or ground state is in some doubt; see the notes after the results.", "values": {"gap_slope_with_pressure_meV_per_GPa": 67.2, "gap_slope_with_log_volume_eV": -3.9, "least_direct_gap_slope_with_log_volume_eV": -3.9, "hydrostatic_bulk_modulus_GPa": 58.0}, "structure": {"cell": {"a": 4.084, "c": 20.106}, "sites": [["Mg", "3a", 0, 0, 0], ["Zn", "3a", 0, 0, 0.5001], ["Se", "3a", 0, 0, 0.1279], ["Se", "3a", 0, 0, 0.6216]], "relaxed_in": "r²SCAN+rVV10", "starting_structure": "a calculated one from the Alexandria database"}, "ground_state": {"method": "r²SCAN+rVV10", "program": "dft", "energy_above_hull_meV_per_atom": 32, "band_gap_eV": 2.23, "magnetic_order": "none"}, "notes_on_the_results": {"notes": ["With 2% less and more volume (steps of 0.02 in ln V), and the shape and atoms relaxed, the pressure changes by +1.21 and −1.11 GPa, which is a bulk modulus of 58.0 GPa. Each 1% of volume changes a by 0.34% and c by 0.32%.", "The r²SCAN+rVV10 gap changes by +78 meV when squeezed and by −78 meV when stretched, so dE/d ln V is −3.90 eV and dE/dP is 67.2 meV per GPa.", "The gap stays direct, so the least direct gap has nearly the same slope.", "The remaining notes are on the crystal's structure and ground state.", "Another structure of this formula, one from Alexandria in space group Pna2_1, lies 8 meV per atom below the crystal."]}, "run_times": {"this_property": ["r²SCAN+rVV10 relaxation in a fixed cell, 5 runs (4 atoms, 500 k-points): from 12 s (1 step) to 22 s (4 steps) on 4 vCPUs (AMD EPYC), summing to 81 s.", "r²SCAN+rVV10 single point with band energies, 3 runs (4 atoms, 108 k-points, bands at 39 k-points): 7 to 8 s each on 4 vCPUs (AMD EPYC), summing to 22 s.", "Together these used 6.9 vCPU-minutes."]}}